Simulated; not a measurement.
{"material": "amorphous C₇₉B₁₂H₉ at 2.801 g/cm³", "nominal_atomic_percent": {"B": 12.0, "C": 79.0, "H": 9.0}, "how_its_cells_were_made": "Learned potentials (NEPs) cooled 6 melts of about 105 atoms (starting temperature 4000 K) at 8.8 to 140 K/ps, at the stated density. Of several coolings of each, the amorphous one of lowest energy was annealed by the learned potential PET-MAD. The amorphous ones were 6 from NEP89. VASP, in r²SCAN+rVV10 without spin, then relaxed each glass's atoms at 0 K. Springs hindered gas molecules from forming while it was hot. The density is an input. So fast a quench leaves far more dangling bonds than a real film has, and the composition may really crystallise or unmix.", "cell": "Number 4 of 6. One cell's values scatter about the glass's.", "atoms_in_the_cell": {"B": 12, "C": 83, "H": 10}, "structure": {"method": "A learned potential's quench, last relaxed in r²SCAN+rVV10 by our DFT code.", "cubic_cell_side_angstrom": 8.767, "positions_angstrom": {"B": [[1.89, 5.67, 4.99], [2.97, 1.11, 2.07], [0.14, 4.27, 1.76], [3.09, 6.07, 0.08], [8.13, 5.87, 5.23], [0.14, 2.48, 8.3], [1.83, 7.18, 0.93], [6.84, 5.65, 2.94], [1.25, 1.29, 5.09], [3.92, 5.01, 6.57], [2.38, 5.73, 1.6], [4.35, 5.03, 2.86]], "C": [[8.19, 5.62, 2.17], [4.83, 6.03, 7.29], [7.01, 6.91, 7.63], [1.38, 4.56, 7.85], [5.61, 4.78, 4.85], [0.26, 7.99, 6.57], [3.6, 0.01, 1.12], [0.48, 1.07, 3.77], [2.22, 2.3, 1.37], [5.72, 5.84, 0.74], [8.46, 8.57, 0.04], [5.2, 3.26, 8.04], [0.97, 5.59, 7.09], [1.1, 3.23, 7.31], [4.36, 0.46, 7.61], [0.81, 2.02, 0.96], [4.21, 7.83, 3.75], [2.84, 7.58, 3.21], [0.58, 5.08, 5.72], [4.07, 1.14, 6.34], [6.93, 8.05, 4.82], [6.04, 0.03, 0.61], [8.03, 2.88, 5.61], [0.59, 7.59, 4.08], [6.97, 6.22, 0.12], [3.15, 4.81, 5.23], [6.7, 0.34, 7.0], [0.4, 7.14, 0.26], [1.9, 0.91, 7.79], [2.91, 3.02, 0.17], [6.0, 6.6, 6.74], [3.92, 2.71, 4.01], [5.13, 1.07, 5.24], [4.57, 6.89, 4.82], [6.54, 3.13, 7.8], [8.39, 7.44, 5.2], [2.45, 7.33, 8.17], [7.66, 8.52, 2.42], [6.4, 0.4, 5.68], [4.62, 5.99, 8.67], [5.61, 5.51, 2.12], [2.56, 8.07, 1.96], [6.01, 6.92, 5.26], [5.0, 8.53, 1.49], [4.28, 0.46, 4.16], [3.53, 1.36, 3.5], [5.32, 8.11, 2.78], [3.81, 3.54, 2.75], [8.56, 2.63, 1.87], [3.02, 3.21, 5.17], [4.39, 3.05, 0.39], [6.91, 3.5, 6.41], [0.63, 3.51, 5.88], [7.72, 2.99, 4.11], [0.08, 2.43, 3.29], [1.3, 3.27, 3.58], [6.7, 5.68, 4.6], [5.31, 2.47, 4.62], [1.82, 6.98, 4.1], [6.11, 2.77, 2.15], [7.47, 2.77, 8.7], [5.61, 3.55, 5.65], [6.42, 2.4, 3.59], [8.14, 6.23, 0.81], [2.29, 3.38, 2.4], [2.29, 4.5, 0.22], [1.65, 4.47, 1.64], [7.22, 2.66, 1.32], [0.14, 8.68, 3.2], [3.13, 8.76, 8.35], [5.65, 0.39, 8.03], [0.65, 0.98, 8.7], [1.34, 0.33, 6.37], [6.64, 8.18, 3.3], [7.81, 8.22, 7.45], [4.36, 5.4, 4.5], [3.47, 2.56, 6.49], [7.38, 8.73, 1.06], [4.79, 3.0, 1.72], [2.39, 2.41, 7.58], [4.52, 3.57, 6.81], [1.64, 2.83, 4.95], [1.02, 6.98, 7.55]], "H": [[0.97, 4.31, 3.7], [0.25, 6.09, 2.69], [3.43, 5.83, 2.31], [2.12, 8.41, 6.01], [3.92, 7.13, 5.66], [6.64, 1.35, 3.47], [3.26, 0.59, 5.92], [7.21, 4.55, 6.57], [7.73, 4.04, 3.89], [8.11, 1.82, 5.87]]}}, "density": {"method": "It's an input.", "g_per_cm3": 2.8}, "pressure": {"method": "The static pressure at that density, in r²SCAN+rVV10 by our DFT code.", "known_error": "It was within 1.5 GPa of VASP's in 19 films. It depends on the quench, and isn't a prediction of a deposited film's stress.", "caution": "Some of these results are doubtful; see the notes after them.", "gpa": 13.2, "notes_on_the_results": {"caution": ["At this density the quenched network is strongly compressed, so the values below aren't those of a film that is free of stress."]}}, "thermal_conductivity": {"method": "Calculated by the harmonic theory of Allen and Feldman, in r²SCAN+rVV10 without spin, by our plane-wave PAW DFT code. That relaxed the cell's atoms again at its volume, to 0.003 eV/Å, and found its force constants by perturbation theory, at 500 eV and the k-point (¼, ¼, ¼). They were interpolated to 4×4×4 wavevectors, with the long-ranged forces of the Born charges. A mode's diffusivity sums its couplings to the others by the heat flux, and we gave that sum's delta function a Gaussian's standard deviation of 2.9 meV, which is four spacings of the lower half of the modes. The modes have Bose–Einstein statistics, and the structure is frozen at every temperature. Anharmonicity, the long free paths of sound waves, any electrons' heat and a film's interfaces are left out.", "known_error": "It failed its check, and can read far too low. For 17 films of silicon nitride, silicon and carbon at room temperature, it gave a median 0.7 of the measured value, and 0.4 to 1.0 for eight in ten. It told them apart no better than one constant does. Hydrogenated silicon came out at a third of the measured value, and a bulk diamond-like carbon at under a tenth. Three carbon films read 0.8 to 1.5 at room temperature, and 0.4 to 0.9 at 100 K.", "cautions": ["Some of these results are doubtful; see the notes after them."], "at_300_k_w_per_m_k": 2.17, "along_x_y_and_z_at_300_k_w_per_m_k": [2.46, 1.44, 2.61], "by_temperature_w_per_m_k": {"100 K": 0.475, "150 K": 0.916, "200 K": 1.37, "250 K": 1.8, "300 K": 2.17, "400 K": 2.73, "500 K": 3.11, "600 K": 3.37}, "notes_on_the_results": {"cautions": ["In this cell, halving or doubling the Gaussian changes the value at 300 K by 13%.", "In this cell, halving or doubling the Gaussian changes the value at 100 K by 40%."]}}, "dielectric_response": {"method": "Perturbation theory in r²SCAN+rVV10 by our DFT code, on a shifted 2×2×2 mesh, with the ions' part from the harmonic modes at Γ. One soft mode can dominate that part in a cell.", "known_error": "These weren't checked against measurements, and defect levels in a quenched cell's gap can inflate them. In 16 cells the electronic constant was a median 7% above that of a method in VASP, and the static one 11%. In this cell, the program warned that the k-points may be too few for this response.", "electronic_dielectric_constant": 12.7, "static_dielectric_constant": 14.9, "mean_born_charges_e": {"B": 1.19, "C": -0.17, "H": -0.01}}, "run_times": ["r²SCAN+rVV10 relaxation, perturbation theory with a field and Allen–Feldman sums in our DFT code (105 atoms): 398 s on 16 vCPUs (AMD EPYC)."]}